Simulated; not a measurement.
{"formula": "CoSn2O5", "space_group": "Cmcm", "property": "infrared spectrum", "method": {"name": "r²SCAN+U (U = 2.3 eV on Co), from the harmonic vibrations at Γ and the Born charges, with those charges from Berry phases, and with the electronic permittivity in PBEsol+U (U = 3.32 eV on Co)", "program": "dft", "known_error": "In our tests of r²SCAN on 200 measured infrared and Raman lines of 41 crystals, half of the frequencies were within 1.6% and nine in ten within 7%, soft ones worst, but no intensity was compared with a measurement; none of those tests was on a magnet."}, "notes": ["By symmetry, the optical modes are 8Ag + 5B1g + 3B2g + 8B3g, seen in Raman spectra alone; 7B1u + 7B2u + 4B3u, seen in infrared spectra alone; and 3Au, seen in neither.", "Only a few kinds of bond are examined in naming a mode's motion, so it may also stretch others.", "The magnetic order has less symmetry than the atoms, and the modes are averaged over its domains, so any splitting that it causes is left out.", "The lines are at their harmonic, transverse frequencies. Stability away from Γ wasn't calculated. Intensities are areas, averaged over directions and for a mole of the formula as it's written. A relative one has the largest as 100, and is null where symmetry forbids the line. Brackets give the direction of the field that is absorbed. Only the main shares of the kinetic energy are given.", "The values leave out spin–orbit coupling.", "The remaining notes are on the crystal's structure and ground state.", "In our tests on oxides, the gap in r²SCAN with a U missed measured ones by 0.5 eV on average, and was about as often too wide as too narrow.", "r²SCAN+U can choose the wrong magnetic order, or give one to a crystal that really has none."], "caution": "Some of these results are doubtful; see the notes after them.", "structure": {"cell": {"a": 3.937, "b": 10.351, "c": 10.255}, "sites": [["Co", "4c", 0, 0.1862, 0.25], ["Sn", "8f", 0, 0.1363, 0.5668], ["O", "4c", 0, 0.777, 0.25], ["O", "8f", 0, 0.0515, 0.1137], ["O", "8f", 0, 0.3059, 0.0628]], "relaxed_in": "r²SCAN+U (U = 2.3 eV on Co)", "starting_structure": "a calculated one from the Open Quantum Materials Database"}, "values": {"infrared_active_lines": 18, "strongest_line_cm-1": 392, "its_intensity_km_per_mol": 1109, "total_intensity_km_per_mol": 5184, "highest_polar_longitudinal_frequency_cm-1": 734, "lines": [{"frequency_cm-1": 85, "symmetry": "Au", "relative_intensity": null, "raman_active": false, "kinetic_energy": "Sn 79%, O 21%"}, {"frequency_cm-1": 88, "symmetry": "B1u (∥ c)", "relative_intensity": 0, "raman_active": false, "kinetic_energy": "Sn 78%, O 20%"}, {"frequency_cm-1": 117, "symmetry": "B2g", "relative_intensity": null, "raman_active": true, "kinetic_energy": "O 91%"}, {"frequency_cm-1": 118, "symmetry": "B1g", "relative_intensity": null, "raman_active": true, "kinetic_energy": "Co 65%, Sn 29%"}, {"frequency_cm-1": 143, "symmetry": "B1g", "relative_intensity": null, "raman_active": true, "kinetic_energy": "O 78%, Sn 18%"}, {"frequency_cm-1": 147, "symmetry": "B3g", "relative_intensity": null, "raman_active": true, "kinetic_energy": "Sn 88%"}, {"frequency_cm-1": 152, "symmetry": "B3u (∥ a)", "relative_intensity": 1, "raman_active": false, "kinetic_energy": "Co 82%, Sn 16%"}, {"frequency_cm-1": 160, "symmetry": "Ag", "relative_intensity": null, "raman_active": true, "kinetic_energy": "Co 62%, Sn 27%"}, {"frequency_cm-1": 164, "symmetry": "B2g", "relative_intensity": null, "raman_active": true, "kinetic_energy": "Sn 88%"}, {"frequency_cm-1": 166, "symmetry": "B2u (∥ b)", "relative_intensity": 0, "raman_active": false, "kinetic_energy": "Sn 74%, O 23%"}, {"frequency_cm-1": 179, "symmetry": "B1g", "relative_intensity": null, "raman_active": true, "kinetic_energy": "Sn 48%, Co 28%, O 24%"}, {"frequency_cm-1": 203, "symmetry": "Ag", "relative_intensity": null, "raman_active": true, "kinetic_energy": "Sn 95%"}, {"frequency_cm-1": 213, "symmetry": "Au", "relative_intensity": null, "raman_active": false, "kinetic_energy": "O 86%"}, {"frequency_cm-1": 228, "symmetry": "B3u (∥ a)", "relative_intensity": 22, "raman_active": false, "kinetic_energy": "O 91%"}, {"frequency_cm-1": 233, "symmetry": "B3g", "relative_intensity": null, "raman_active": true, "kinetic_energy": "Co 81%"}, {"frequency_cm-1": 242, "symmetry": "B2u (∥ b)", "relative_intensity": 0, "raman_active": false, "kinetic_energy": "Co 77%, Sn 23%"}, {"frequency_cm-1": 242, "symmetry": "B1u (∥ c)", "relative_intensity": 29, "raman_active": false, "kinetic_energy": "Co 50%, O 45%", "motion": "stretches Co–O"}, {"frequency_cm-1": 253, "symmetry": "B3g", "relative_intensity": null, "raman_active": true, "kinetic_energy": "Sn 67%, O 31%"}, {"frequency_cm-1": 281, "symmetry": "Ag", "relative_intensity": null, "raman_active": true, "kinetic_energy": "O 53%, Sn 26%, Co 22%", "motion": "stretches Co–O"}, {"frequency_cm-1": 291, "symmetry": "B1u (∥ c)", "relative_intensity": 23, "raman_active": false, "kinetic_energy": "O 46%, Co 29%, Sn 26%"}, {"frequency_cm-1": 313, "symmetry": "B3g", "relative_intensity": null, "raman_active": true, "kinetic_energy": "O 68%, Sn 24%", "motion": "stretches Co–O"}, {"frequency_cm-1": 329, "symmetry": "Ag", "relative_intensity": null, "raman_active": true, "kinetic_energy": "O 59%, Sn 27%"}, {"frequency_cm-1": 345, "symmetry": "B3u (∥ a)", "relative_intensity": 52, "raman_active": false, "kinetic_energy": "O 94%", "motion": "stretches Co–O"}, {"frequency_cm-1": 347, "symmetry": "B2u (∥ b)", "relative_intensity": 8, "raman_active": false, "kinetic_energy": "O 99%"}, {"frequency_cm-1": 350, "symmetry": "B1g", "relative_intensity": null, "raman_active": true, "kinetic_energy": "O 96%", "motion": "stretches Co–O"}, {"frequency_cm-1": 363, "symmetry": "B1u (∥ c)", "relative_intensity": 0, "raman_active": false, "kinetic_energy": "O 85%, Sn 15%", "motion": "stretches Sn–O"}, {"frequency_cm-1": 369, "symmetry": "Ag", "relative_intensity": null, "raman_active": true, "kinetic_energy": "O 82%, Sn 18%"}, {"frequency_cm-1": 375, "symmetry": "B2u (∥ b)", "relative_intensity": 1, "raman_active": false, "kinetic_energy": "O 91%"}, {"frequency_cm-1": 392, "symmetry": "B2u (∥ b)", "relative_intensity": 100, "raman_active": false, "kinetic_energy": "O 81%, Sn 16%", "motion": "stretches Sn–O"}, {"frequency_cm-1": 431, "symmetry": "B3g", "relative_intensity": null, "raman_active": true, "kinetic_energy": "O 96%", "motion": "stretches Sn–O"}, {"frequency_cm-1": 445, "symmetry": "Ag", "relative_intensity": null, "raman_active": true, "kinetic_energy": "O 97%", "motion": "stretches Sn–O"}, {"frequency_cm-1": 506, "symmetry": "B1u (∥ c)", "relative_intensity": 80, "raman_active": false, "kinetic_energy": "O 89%", "motion": "stretches Sn–O"}, {"frequency_cm-1": 554, "symmetry": "B3g", "relative_intensity": null, "raman_active": true, "kinetic_energy": "O 96%", "motion": "stretches Sn–O"}, {"frequency_cm-1": 579, "symmetry": "Ag", "relative_intensity": null, "raman_active": true, "kinetic_energy": "O 97%", "motion": "stretches Sn–O"}, {"frequency_cm-1": 591, "symmetry": "B1u (∥ c)", "relative_intensity": 15, "raman_active": false, "kinetic_energy": "O 98%", "motion": "stretches Sn–O"}, {"frequency_cm-1": 599, "symmetry": "Au", "relative_intensity": null, "raman_active": false, "kinetic_energy": "O 92%", "motion": "stretches Sn–O"}, {"frequency_cm-1": 605, "symmetry": "B3u (∥ a)", "relative_intensity": 81, "raman_active": false, "kinetic_energy": "O 93%", "motion": "stretches Sn–O"}, {"frequency_cm-1": 622, "symmetry": "B2u (∥ b)", "relative_intensity": 6, "raman_active": false, "kinetic_energy": "O 90%", "motion": "stretches Sn–O"}, {"frequency_cm-1": 628, "symmetry": "B3g", "relative_intensity": null, "raman_active": true, "kinetic_energy": "O 95%", "motion": "stretches Sn–O"}, {"frequency_cm-1": 642, "symmetry": "B1u (∥ c)", "relative_intensity": 6, "raman_active": false, "kinetic_energy": "O 96%", "motion": "stretches Sn–O"}, {"frequency_cm-1": 679, "symmetry": "B2u (∥ b)", "relative_intensity": 40, "raman_active": false, "kinetic_energy": "O 94%", "motion": "stretches Sn–O and Co–O"}, {"frequency_cm-1": 715, "symmetry": "B2g", "relative_intensity": null, "raman_active": true, "kinetic_energy": "O 97%", "motion": "stretches Sn–O"}, {"frequency_cm-1": 717, "symmetry": "B1g", "relative_intensity": null, "raman_active": true, "kinetic_energy": "O 97%", "motion": "stretches Sn–O"}, {"frequency_cm-1": 726, "symmetry": "B3g", "relative_intensity": null, "raman_active": true, "kinetic_energy": "O 96%", "motion": "stretches Co–O and Sn–O"}, {"frequency_cm-1": 743, "symmetry": "Ag", "relative_intensity": null, "raman_active": true, "kinetic_energy": "O 97%", "motion": "stretches Co–O and Sn–O"}]}, "ground_state": {"method": "r²SCAN+U", "program": "dft", "energy_above_hull_meV_per_atom": 49, "magnetic_order": "antiferromagnetic"}, "notes_on_the_results": {"notes": ["HSE06 gave no electronic permittivity. The response to a field didn't converge with the k-points of our usual mesh, and no finer one was run. So PBEsol stood in for HSE06, with a U of 3.32 eV on Co. In our tests PBEsol+U's value was 8 to 34% above HSE06's in seven magnets, and 81% in one with a narrow gap, so it doesn't compare well with another crystal's in HSE06.", "The second strongest line, at 605 cm⁻¹, is 81% as strong as the strongest, so a small error could make them change places.", "The Born charges, as means over directions and each element's atoms, are 2.15 for Co, 4.06 for Sn and −2.05 for O. A line's dipole needn't follow from the mean Born charges, since their principal values run from −2.86 to −1.09 for O."]}, "run_times": {"this_property": ["r²SCAN+U finite-difference Γ-point phonons with their ground state (32 atoms, 40 k-points, spin-polarised): 8.4 min on 16 vCPUs (AMD EPYC).", "r²SCAN+U single point with Berry-phase polarisation, 27 runs (32 atoms, 72 k-points, spin-polarised): 31 s to 3.1 min each on 16 vCPUs, summing to 33 min.", "HSE06 single point (32 atoms, 12 k-points, spin-polarised): 8.4 min on 16 vCPUs (Intel Xeon).", "HSE06 DFPT permittivity and Born charges with their ground state (32 atoms, 12 k-points, spin-polarised): 41 min on 32 vCPUs (Intel Xeon).", "PBEsol+U single point, 2 runs (32 atoms, 24 k-points, spin-polarised): 23 to 27 s each on 4 vCPUs (AMD EPYC).", "PBEsol+U single point (32 atoms, 108 k-points, spin-polarised): 20 s on 16 vCPUs (AMD EPYC).", "PBEsol+U search for the lowest filling of the orbitals (32 atoms, 6 k-points, spin-polarised, light settings): 59 s on 4 vCPUs (AMD EPYC).", "PBEsol+U single point with band energies, 2 runs (32 atoms, 108 k-points, spin-polarised): 26 s (bands at 20 k-points) and 36 s (bands at 76 k-points) on 16 vCPUs (AMD EPYC).", "PBEsol+U DFPT permittivity and Born charges with their ground state (32 atoms, 60 k-points, further k-points of its own for the field's response, spin-polarised): 2.1 min on 16 vCPUs (AMD EPYC).", "Together these used 36 vCPU-hours."]}}